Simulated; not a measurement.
{"formula": "ReSe2Cl12", "space_group": "Fdd2", "property": "Bader charges", "method": {"name": "r²SCAN+rVV10, with Bader's analysis of the density", "program": "our DFT code", "known_error": "In our tests on over 100 crystals, our DFT code's and VASP's mean charges of an element differed by 0.01 e in the median, and by about 0.3 e at most, in perchlorates, where our DFT code's match a calculation with all the electrons."}, "notes": ["Sites are numbered by element in the order of the structure's list, and are given only where an element's atoms differ by 0.05 e or more.", "A Bader charge is not an oxidation state: in a salt it's usually smaller, and in an alloy it also counts how the atoms share the space.", "Our own script averages the atoms' charges, and gives any maximum of the density on a bond between two like atoms of a non-metal or metalloid to those atoms.", "The values leave out spin–orbit coupling.", "The remaining notes are on the crystal's structure and ground state.", "Without a U, the gap in r²SCAN+rVV10 of a compound with moments on an open d shell can be several times too narrow.", "With spin–orbit coupling a gap in r²SCAN+rVV10 is usually too narrow, so it needn't be nearer the real one than the gap without.", "The magnetic orders were compared without spin–orbit coupling, which is strong on Re, and can change which is lowest.", "r²SCAN+rVV10 can choose the wrong magnetic order, or give one to a crystal that really has none."], "caution": "The crystal's structure or ground state is in some doubt; see the notes after the results.", "values": {"mean_charges_e": {"Re": 1.83, "Se": 1.32, "Cl": -0.37}, "charges_of_unlike_sites_e": {"Cl1": -0.26, "Cl2": -0.47, "Cl3": -0.28, "Cl4": -0.48, "Cl5": -0.26, "Cl6": -0.49}, "mean_basin_volumes_Å3": {"Re": 13.3, "Se": 14.4, "Cl": 28.1}}, "structure": {"cell": {"a": 11.461, "b": 12.486, "c": 21.237}, "sites": [["Re", "8a", 0, 0, 0], ["Se", "16b", 0.0083, 0.2211, 0.5831], ["Cl", "16b", 0.1152, 0.1655, 0.5043], ["Cl", "16b", 0.1184, 0.1545, 0.9995], ["Cl", "16b", 0.1216, 0.1609, 0.6587], ["Cl", "16b", 0.1184, 0.4236, 0.5795], ["Cl", "16b", 0.1211, 0.4065, 0.0796], ["Cl", "16b", 0.1203, 0.4195, 0.4237]], "relaxed_in": "r²SCAN+rVV10", "starting_structure": "a measured one from the Crystallography Open Database"}, "ground_state": {"method": "r²SCAN+rVV10", "program": "our DFT code", "energy_above_hull_meV_per_atom": 0, "magnetic_order": "antiferromagnetic"}, "notes_on_the_results": {"notes": ["The remaining notes are on the crystal's structure and ground state.", "The ground state's band edges weren't searched for again with spin–orbit coupling, so its gap with that may be too wide."]}, "run_times": {"this_property": ["Our DFT code, r²SCAN+rVV10 single point with Bader charges (30 atoms, 63 k-points, spin-polarised): 85 s on 16 vCPUs (AMD EPYC)."]}}